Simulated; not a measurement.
{"formula": "Al2S3", "space_group": "I4_1/amd", "property": "point defect", "of": {"defect": "O on S's site", "site": ["S", "16h", 0, 0.013, 0.078]}, "method": {"name": "r²SCAN supercell at one k-point, searched from several starting structures in PBEsol, corrected for its size, and set against HSE06's band edges", "program": "VASP 6.6.1, with our DFT code for the band edges and the permittivity, and pydefect 0.10.1 for the correction"}, "notes": ["O₂ is taken as no richer than at 1000 K and 1 bar, and all else is at 0 K.", "An electron that might trap itself beside it wasn't sought. Only the nearest neighbours are listed, so longer bonds may be left out. HSE06 often makes so wide a gap too narrow, by a few tenths of an eV or, in the widest, by over 2 eV, so levels may lie further from one edge or both than is given, and one just inside the true gap may be missed. The edges' error also passes into the formation energies of charged states, and of those with a shallow or localised carrier.", "The remaining notes are on the crystal's structure and ground state.", "The gap in r²SCAN is typically 20 to 30% too narrow, by our tests."], "caution": "Some of these results are doubtful; see the notes after them.", "values": {"host_band_gap_eV": 2.59, "stable_charges": [0], "transition_levels": [], "formation_energy_with_fermi_level_at_valence_band_top_eV": {"0": 0.87}, "formation_energy_with_fermi_level_in_mid_gap_eV": 0.87, "growth_for_these_energies": {"favours_the_defect": "most", "chemical_potentials_from_elements_at_0_K_eV": {"O": -5.51, "S": -2.07}, "in_equilibrium_with": ["solid Al₂O₃ from the Materials Project"]}}, "structure": {"origin_choice": 2, "cell": {"a": 7.049, "c": 29.966}, "sites": [["Al", "8c", 0, 0, 0], ["Al", "8e", 0, 0.25, 0.2047], ["Al", "16h", 0, 0.0204, 0.6683], ["S", "16h", 0, 0.0072, 0.7496], ["S", "16h", 0, 0.013, 0.078], ["S", "16h", 0, 0.0192, 0.4131]], "relaxed_in": "r²SCAN", "starting_structure": "a calculated one from the Materials Project"}, "ground_state": {"method": "r²SCAN", "program": "our DFT code", "energy_above_hull_meV_per_atom": 0, "magnetic_order": "none"}, "notes_on_the_results": {"notes": ["Charges from +2 to −2 were calculated, in a supercell of 80 atoms whose images lie 10.0 Å apart. There, at one mean-value k-point, away from Γ, VASP relaxed 17 defect structures with PBEsol, and then, with r²SCAN, the best at each charge that the defect held. A relaxation stops, often at its first step in the second functional, once it is predicted to gain under 4 meV more in the first or 8 meV in the second, and that gain is counted. One that runs out of steps may have up to 50 meV left. The size correction (after Kumagai and Oba) uses a static permittivity of 10.2 to 10.7 by axis. Of three sites it is on the one that is lowest at a charge of 0, by 0.50 and 0.60 eV in PBEsol. Its other charges were started only there, and on another site its levels may differ.", "Aligned by the mean electrostatic potential, HSE06's valence-band top lies 0.46 eV below r²SCAN's, and its conduction-band bottom 0.06 eV above r²SCAN's, whose gap is 2.07 eV with the supercell's settings. Unless it is said below, a deep level stays put while those edges move, so its depth changes by that edge's shift.", "At a charge of 0, it has 3 Al at 1.88 Å, where S had 3 Al at 2.33 Å, and lies 0.6 Å off the site. At a charge of +1 the defect has the localised hole. It is shared by two S, which close from 3.34 to 3.02 Å and hold 42% and 38% of its orbital.", "The following capture's numbers are only for information, and aren't settled, since the energy of one of its two charges isn't. At a charge of +1 the defect can capture an electron from the conduction-band bottom, which frees 2.20 eV. The atoms then move, by 2.3 amu^½ Å in mass-weighted distance, and give 0.74 eV to phonons, so the emission peaks at 1.46 eV. Of that relaxation, 0.13 eV is the correction for the cell's size, mostly for the ions' polarisation beyond it. The motion and its forces are only those within the cell. By the forces that set off that motion, the phonons' mean energy is 40 meV, and so the Huang–Rhys factor is 18. That makes the band 0.40 eV wide at half its height in the cold, and 0.50 eV at 300 K. The two states' parabolas cross 0.73 eV up, which is the classical barrier to capture without light. Any error in HSE06's gap passes into these energies.", "A hole traps itself beside it by 0.38 eV, and in the perfect crystal by 0.28 eV, so the defect hardly binds it, and the energy and levels at a charge of +1 aren't counted.", "These numbers aren't settled, and are only for information. With the Fermi level at the valence-band top, the formation energy came out at 2.33 eV at a charge of +2 and 0.48 eV at +1. A localised carrier's energy is from an orbital of the distorted cell without it, and moves with its band edge from r²SCAN to HSE06. Counted from the valence-band top, the runs put the level (+1/0) at 0.38 eV."], "on_the_method": {"known_error": "This sort of defect wasn't checked systematically, but donors' levels deeper than 0.1 eV were 0.4 eV from measured ones on average, and anion vacancies' 0.6 eV; formation energies were 0.5 eV off for Schottky and Frenkel pairs, nearly all in halides, and a like calculation of neutral oxygen vacancies was 0.8 eV off."}}, "run_times": {"this_property": ["Our DFT code, r²SCAN single point (40 atoms, 25 k-points): 17 s on 4 vCPUs (AMD EPYC).", "Our DFT code, HSE06 single point with band energies (40 atoms, 25 k-points, bands at 1 k-point): 2.5 min on 32 vCPUs (AMD EPYC).", "Our DFT code, r²SCAN single point with band energies (40 atoms, 25 k-points, bands at 4 k-points): 9 s on 16 vCPUs (AMD EPYC).", "Our DFT code, r²SCAN DFPT Γ-point phonons, permittivity and Born charges with their ground state (40 atoms, 25 k-points, further k-points of its own for the field's response): 2.0 min on 16 vCPUs (AMD EPYC).", "pydefect, finite-size charge corrections, 19 runs: 2 to 6 s each on 4 vCPUs (AMD EPYC), summing to 56 s.", "Its runs, timed or not, include those on the perfect crystal, and any on an element, but not those behind its hull of competing phases."]}}